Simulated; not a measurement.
{"formula": "SrCO3", "space_group": "Pnma", "property": "a structure, formation energy and energy above competing phases from up to four learned potentials", "method": {"name": "a look by learned potentials, starting from the crystal as relaxed in r²SCAN", "program": "UPET 0.3.1; MACE 0.3.16; ASE 3.30", "run_in": "the learned potential PET-MAD", "as_run": ["Learned potentials relaxed the crystal again, with its symmetry kept, so the structure and all values here come from their relaxations and not from DFT's. They give no moments and no gap. This is PET-MAD's structure."], "in_general": "Up to four learned potentials, and not DFT, relax the crystal, its elements and its likeliest competing phases: PET-MAD 1.6 and PET-OMATPES, which learned r²SCAN, and PET-OMat and MACE-MPA-0, which learned PBE. The first that suits it gives the values. None has dispersion or tells magnetic orders apart. For nine in ten dense, nonmagnetic crystals, volume was within 1% of r²SCAN's, and energy above competing phases within 25 meV per atom. ASE relaxes each structure, and our own scripts compare their energies. A gas is taken as a solid, with a fixed correction to r²SCAN's gas in the potentials that learned that functional."}, "notes": ["potential | learned from | space group | volume (Å³ per atom) | formation energy (eV per atom) | height above the lowest mixture (meV per atom) | height above the formula's lowest other listed structure (meV per atom)", "Fixed settings of the potentials' relaxations of a crystal and its competing phases, unless a run says otherwise: BFGS moves the atoms and the cell together, in steps of up to 0.15 Å, until the forces are under 0.003 eV/Å or ten energies in a row lie within 0.04 meV per atom. It stops after 300 steps, or fewer in a cell of over 20 atoms, and has then settled only if its energy moved by under 2 meV per atom in the last fifth of those steps."], "values": {"volume_in_a_learned_potential_at_its_own_relaxed_structure_in_Å³_per_atom": 12.87, "formation_energy_in_a_learned_potential_at_its_own_relaxed_structures_in_eV_per_atom": -2.472, "energy_above_competing_phases_in_a_learned_potential_at_its_own_relaxed_structures_in_meV_per_atom": -452}, "structure": {"cell": {"a": 5.992, "b": 5.115, "c": 8.43}, "sites": [["Sr", "4c", 0.2434, 0.25, 0.0837], ["C", "4c", 0.0868, 0.25, 0.7415], ["O", "4c", 0.0962, 0.25, 0.5892], ["O", "8d", 0.0874, 0.0321, 0.8183]], "relaxed_in": "r²SCAN", "starting_structure": "a measured one from the Crystallography Open Database"}, "notes_on_the_results": {"notes": ["Learned potentials relaxed the crystal again, with its symmetry kept, so the structure and all values here come from their relaxations and not from DFT's. They give no moments and no gap. This is PET-MAD's structure.", "Relaxed SrCO₃: space group Pnma, 20 atoms in the primitive cell, 12.87 Å³ per atom, 3.81 g/cm³", "{\"group\": \"Pnma\", \"cell\": {\"a\": 5.976, \"b\": 5.119, \"c\": 8.412}, \"sites\": [[\"Sr\", \"4c\", 0.243, 0.25, 0.0838], [\"C\", \"4c\", 0.0876, 0.25, 0.7411], [\"O\", \"4c\", 0.0972, 0.25, 0.5885], [\"O\", \"8d\", 0.0882, 0.0325, 0.8181]]}", "Neighbours: Sr has 9 O at 2.57 to 2.73 Å. C has 3 O (1 at 1.28 and 2 at 1.29 Å). O1 has 1 C at 1.28 Å and 3 Sr (1 at 2.57 and 2 at 2.73 Å). O2 has 1 C at 1.29 Å and 3 Sr (1 at 2.59, 1 at 2.64 and 1 at 2.66 Å). The shortest Sr–C distance is 3.03 Å.", "PET-MAD | r²SCAN | Pnma | 12.87 | −2.472 | −452 | −19", "PET-OMATPES | r²SCAN | Pnma | 12.91 | −2.420 | −469 | −17", "PET-OMat | PBE | Pnma | 13.51 | −2.281 | −407 | −10", "MACE-MPA-0 | PBE | Pnma | 13.47 | −2.226 | −406 | −6", "Each potential's energies are on its own scale. It relaxed the elements too, and the listed phases that were likeliest to compete: 6 compounds of other formulas and 3 other structures of this formula. In PET-MAD the energy above these competing phases is −452 meV per atom, which is the height above the mixture.", "In each potential, the lowest mixture is 60% CO₂ (from Alexandria, space group Pa-3) and 40% SrO (from the Materials Project, space group Fm-3m), by atoms. In each potential, the formula's lowest other listed structure is SrCO₃ (structure by analogy, space group P2_1/m, relaxed from P-1).", "Relaxing the crystal took 15 steps in PET-MAD, 13 steps in PET-OMATPES (from PET-MAD's result), 26 steps in PET-OMat and 28 steps in MACE-MPA-0."]}, "run_times": {"this_calculation": ["The learned potentials MACE-MPA-0, PET-MAD, PET-OMat and PET-OMATPES, relaxation in each, 15 runs: from 16 s (1 atom) to 95 s (20 atoms) on 4 vCPUs, summing to 9.6 min."]}}